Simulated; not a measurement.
{"formula": "Fe2PdO5", "space_group": "C2/c", "property": "dielectric response", "method": {"name": "r²SCAN+U (U = 2.5 eV on Fe) finite displacements for the vibrations and the Born charges, by forces and Berry phases, and HSE06 perturbation theory for the electronic permittivity, at 0 K, in its magnetic order", "program": "dft", "known_error": "In our tests of this method on magnetic insulators in which HSE06 gave a value, most of them with a U, the electronic permittivity was typically 5% from the measured one (12 crystals, whose mean errors reached 10%), and the static one typically 7% (15, many measured at room temperature, whose mean errors reached 21%)."}, "notes": ["Perturbation theory here doesn't take r²SCAN with spin, so the electronic permittivity is HSE06's, on the same structure.", "The indices and the reflectance, at normal incidence, hold well below the gap and above the vibrations, and the polarisability is by Clausius and Mossotti's relation. A single permittivity is a mean over directions, and the single index and the reflectance follow from the mean electronic permittivity. The principal indices are listed lowest first, and the birefringence is their spread.", "Tensors have x along a and y in the plane of a and b, and a Born tensor is that of the atom at its site's listed position, with a row for each direction of the field. An element's sites are numbered in the structure's order.", "The listed frequencies are harmonic, at Γ and transverse, with each degenerate set given once. Stability away from Γ wasn't calculated.", "The remaining notes are on the crystal's structure and ground state.", "In our tests on oxides, the gap in r²SCAN with a U missed measured ones by 0.5 eV on average, and was about as often too wide as too narrow.", "r²SCAN+U can choose the wrong magnetic order, or give one to a crystal that really has none."], "caution": "Some of these results are doubtful; see the notes after them.", "values": {"static_permittivity": 16.8, "electronic_permittivity": 7.55, "ionic_permittivity": 9.21, "refractive_index": 2.75, "principal_refractive_indices": [2.64, 2.751, 2.85], "birefringence": 0.21, "reflectance_below_the_gap": 0.218, "electronic_polarisability_Å3_per_formula_unit": 13.9, "static_permittivity_tensor": [[16.9, 0, 0.5], [0, 17.8, 0], [0.5, 0, 15.6]], "electronic_permittivity_tensor": [[6.97, 0, -0.03], [0, 8.12, 0], [-0.03, 0, 7.57]], "born_charges_e": [{"site": "Fe", "mean": 4.09, "tensor": [[3.98, 0.69, 0.3], [0.25, 4.6, -0.43], [0.04, 0.35, 3.7]]}, {"site": "Pd", "mean": 3.06, "tensor": [[2.9, 0.7, 0.14], [0.2, 3.1, -0.47], [0.29, -0.81, 3.17]]}, {"site": "O1", "mean": -1.95, "tensor": [[-1.46, 0, 0.94], [0, -1.88, 0], [1.02, 0, -2.53]]}, {"site": "O2", "mean": -2.35, "tensor": [[-1.84, -0.69, 0.28], [-0.8, -2.83, 0.29], [0.29, 0.34, -2.38]]}, {"site": "O3", "mean": -2.3, "tensor": [[-2.87, 0.44, -1.11], [0.35, -2.38, -0.3], [-0.99, -0.41, -1.64]]}], "infrared_active_frequencies_cm-1": [159, 167, 193, 204, 240, 243, 247, 267, 279, 297, 313, 327, 362, 386, 485, 486, 532, 535, 549, 555, 608, 614, 657, 667], "permittivity_that_each_adds": [0.53, 0.07, 0.9, 0.09, 0.21, 0.97, 0.46, 0.55, 0.41, 0.24, 0.2, 0.35, 0.11, 0.12, 0.74, 0.63, 0.55, 0.7, 0.2, 0.56, 0.13, 0.19, 0.0, 0.29], "other_optical_frequencies_cm-1": [142, 151, 184, 189, 252, 272, 295, 298, 317, 372, 375, 472, 479, 523, 546, 569, 582, 583, 605, 647, 669], "highest_polar_longitudinal_frequency_cm-1": 750}, "structure": {"cell": {"a": 10.196, "b": 5.107, "c": 6.991, "beta": 111.29}, "sites": [["Fe", "8f", 0.1363, 0.4888, 0.2291], ["Pd", "4a", 0, 0, 0], ["O", "4e", 0, 0.8035, 0.25], ["O", "8f", 0.0824, 0.3408, 0.4529], ["O", "8f", 0.1876, 0.1559, 0.151]], "relaxed_in": "r²SCAN+U (U = 2.5 eV on Fe)", "starting_structure": "a calculated one from the Open Quantum Materials Database"}, "ground_state": {"method": "r²SCAN+U", "program": "dft", "energy_above_hull_meV_per_atom": 4, "magnetic_order": "antiferromagnetic"}, "notes_on_the_results": {"notes": ["Of the 9.21 that the ions add to the mean permittivity, 0.97 comes from the vibration at 243 cm⁻¹ (kinetic energy 52% Pd, 33% Fe and 15% O), 0.90 from that at 193 cm⁻¹ (53% Fe and 38% Pd) and 0.74 from that at 485 cm⁻¹ (85% O). The lowest vibration that adds 0.1 or more is at 159 cm⁻¹ (45% Fe, 35% Pd and 20% O), and adds 0.53. The polar vibrations' mean frequency, weighted by what each adds and taken over inverse squares, is 284 cm⁻¹.", "The lowest optical vibration's kinetic energy is 84% Fe and 16% O, and the highest one's 96% O.", "Where the gap without exact exchange is narrow or closed, as it is here, HSE06's electronic permittivity can be far off.", "The structure's symmetry forbids piezoelectricity.", "For comparison, the crystal was relaxed again and calculated wholly in PBEsol, with a U of 3.5 eV on Fe. Its volume there is 0.8% smaller. Its gap on the k-mesh is then 0.57 eV. That gives a mean electronic permittivity of 11.32 and a static one of 21.1, with the lowest vibration at 133 cm⁻¹. That relaxation, and any run in PBEsol with phonons or Berry phases, count in this record's times, but not in its values."]}, "run_times": {"this_property": ["r²SCAN+U finite-difference Γ-point phonons with their ground state (32 atoms, 72 k-points, spin-polarised): 52 min on 16 vCPUs (Intel Xeon).", "r²SCAN+U single point with Berry-phase polarisation, 25 runs (32 atoms, 192 k-points, spin-polarised): 73 s to 5.3 min each on 16 vCPUs, summing to 75 min.", "HSE06 single point (32 atoms, 36 k-points, spin-polarised): 3.4 min on 16 vCPUs (Intel Xeon).", "HSE06 DFPT permittivity and Born charges with their ground state (32 atoms, 36 k-points, further k-points of its own for the field's response, spin-polarised): 30 min on 32 vCPUs (Intel Xeon).", "PBEsol+U single point (32 atoms, 36 k-points, spin-polarised): 22 s on 4 vCPUs (AMD EPYC).", "PBEsol+U single point, 2 runs (32 atoms, spin-polarised): 33 s (120 k-points) and 72 s (144 k-points) on 16 vCPUs (Intel Xeon).", "PBEsol+U relaxation (32 atoms, 60 k-points, spin-polarised, 5 steps): 35 s on 16 vCPUs (Intel Xeon).", "PBEsol+U single point with band energies, 3 runs (32 atoms, 120 k-points, spin-polarised): from 24 s (bands at 30 k-points) to 3.1 min (bands at 126 k-points) on 16 vCPUs, summing to 4.2 min.", "PBEsol+U DFPT Γ-point phonons, permittivity and Born charges with their ground state (32 atoms, 120 k-points, further k-points of its own for the field's response, spin-polarised): 35 min on 16 vCPUs (Intel Xeon).", "Together these used 62 vCPU-hours."]}}